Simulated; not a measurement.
{"material": "amorphous Si oxynitride with 27% N", "nominal_atomic_percent": {"N": 17.22, "O": 46.57, "Si": 36.2}, "how_its_cells_were_made": "The learned potential PET-MAD-S 1.6 cooled 6 melts of about 101 atoms (starting temperature 3800 to 4400 K) at 85 to 96 K/ps, with its pressure corrected to DFT's, to 45% of their starting temperature, and then to 300 K in a few ps. VASP, in r²SCAN+rVV10 without spin, then relaxed each glass's atoms and volume at 0 K. Springs kept the hot anions from pairing. So fast a quench leaves more disorder than a real glass has, and the composition may really crystallise or unmix.", "cell": "Number 2 of 6. One cell's values scatter about the glass's.", "atoms_in_the_cell": {"N": 16, "O": 46, "Si": 35}, "structure": {"method": "A learned potential's quench, last relaxed in r²SCAN+rVV10 by our DFT code.", "cubic_cell_side_angstrom": 10.876, "positions_angstrom": {"N": [[3.88, 5.71, 5.62], [5.44, 1.63, 4.98], [5.52, 8.17, 10.44], [6.8, 10.47, 0.82], [5.38, 7.24, 7.51], [5.74, 10.2, 6.67], [9.66, 10.39, 0.86], [2.13, 7.29, 7.35], [5.61, 2.16, 1.14], [1.03, 3.38, 10.03], [0.87, 5.41, 1.13], [3.22, 0.65, 5.49], [6.22, 3.11, 9.48], [0.01, 6.81, 3.64], [2.75, 5.52, 3.13], [6.7, 8.47, 5.19]], "O": [[9.95, 8.79, 9.44], [8.16, 8.2, 0.36], [9.25, 5.48, 5.55], [1.13, 8.8, 5.47], [2.76, 9.12, 10.52], [4.66, 7.39, 3.71], [1.07, 5.39, 5.65], [4.03, 10.82, 0.98], [6.72, 1.76, 7.35], [6.59, 5.53, 5.6], [3.45, 3.87, 1.15], [2.2, 8.26, 3.17], [6.49, 8.32, 2.3], [2.51, 4.96, 7.89], [7.76, 0.45, 5.27], [1.62, 1.71, 7.75], [3.69, 1.85, 2.95], [8.28, 10.69, 9.42], [10.57, 1.26, 2.92], [9.6, 4.79, 10.44], [9.15, 5.87, 1.9], [10.76, 9.56, 3.28], [5.49, 0.65, 9.73], [4.97, 4.05, 3.29], [5.08, 10.04, 3.88], [4.11, 1.59, 7.89], [9.62, 3.29, 1.71], [7.34, 4.26, 0.83], [3.38, 6.71, 9.75], [7.51, 8.21, 8.66], [2.23, 0.85, 10.11], [3.08, 3.38, 4.94], [6.59, 5.85, 9.49], [7.92, 4.53, 7.64], [7.79, 3.17, 5.38], [1.4, 3.13, 2.38], [10.53, 3.93, 4.02], [8.65, 9.65, 7.0], [5.31, 4.54, 7.6], [3.7, 7.32, 1.33], [10.7, 7.86, 1.03], [0.75, 6.12, 9.46], [3.8, 8.69, 5.85], [1.41, 10.65, 1.45], [8.09, 1.84, 0.15], [2.44, 10.1, 7.54]], "Si": [[7.93, 4.67, 6.02], [3.31, 7.13, 2.86], [2.38, 5.78, 6.48], [1.61, 2.1, 9.31], [2.56, 10.58, 0.35], [9.68, 8.77, 0.19], [4.47, 2.99, 2.09], [0.77, 8.37, 3.94], [8.25, 0.24, 0.14], [6.69, 8.76, 0.76], [10.81, 10.73, 2.14], [5.79, 8.56, 3.72], [2.17, 6.33, 8.75], [5.29, 5.77, 6.56], [8.91, 4.55, 1.01], [2.11, 4.51, 1.88], [6.82, 2.88, 0.18], [5.62, 1.75, 8.54], [10.66, 6.5, 1.95], [4.87, 0.01, 5.28], [5.34, 8.54, 6.41], [2.87, 0.78, 7.16], [6.21, 7.36, 9.05], [5.43, 0.56, 0.49], [0.36, 4.84, 10.4], [7.38, 9.92, 5.99], [8.64, 9.34, 8.6], [2.33, 8.77, 6.58], [3.81, 2.0, 4.57], [6.94, 1.83, 5.72], [3.77, 4.71, 4.23], [10.63, 5.41, 4.7], [10.74, 2.88, 2.79], [3.83, 7.9, 10.73], [6.59, 4.49, 8.6]]}}, "density": {"method": "The volume that VASP's r²SCAN+rVV10 gave after the learned potential's quench.", "known_error": "It was 4% from the measured density (root mean square) in 45 oxide glasses and dense films.", "g_per_cm3": 2.51}, "thermal_conductivity": {"method": "Calculated by the harmonic theory of Allen and Feldman, in r²SCAN+rVV10 without spin, by our plane-wave PAW DFT code. That relaxed the cell's atoms again at its volume, to 0.003 eV/Å, and found its force constants by perturbation theory, at 500 eV and Γ. They were interpolated to 4×4×4 wavevectors, with the long-ranged forces of the Born charges. A mode's diffusivity sums its couplings to the others by the heat flux, and we gave that sum's delta function a Gaussian's standard deviation of 1.7 meV, which is four spacings of the lower half of the modes. The modes have Bose–Einstein statistics, and the structure is frozen at every temperature. Anharmonicity, the long free paths of sound waves, any electrons' heat and a film's interfaces are left out.", "known_error": "It usually reads low, and it failed its check on films. For about 55 bulk oxide glasses at room temperature, it gave a median 0.8 of the measured value, and 0.65 to 1.1 for eight in ten. About a quarter of those were measured as diffusivities, which we multiplied by our own heat capacities. For 19 oxide and nitride films the median was 0.8 too, but that range was 0.5 to 1.6, and it predicted the changes between one laboratory's films no better than assuming none. In–Zn and In–Ga–Zn oxides read 0.45 to 0.75, and no oxide of Hf or Zr could be checked. Other temperatures are nearly unchecked, and the cold values can be much lower still, as Si₃N₄'s was at 100 K.", "at_300_k_w_per_m_k": 0.91, "along_x_y_and_z_at_300_k_w_per_m_k": [0.736, 1.02, 0.97], "by_temperature_w_per_m_k": {"100 K": 0.388, "150 K": 0.578, "200 K": 0.72, "250 K": 0.827, "300 K": 0.91, "400 K": 1.03, "500 K": 1.1, "600 K": 1.15}}, "dielectric_response": {"method": "Perturbation theory in r²SCAN+rVV10 by our DFT code, on a shifted 2×2×2 mesh, with the ions' part from the harmonic modes at Γ. One soft mode can dominate that part in a cell.", "known_error": "These weren't themselves checked against measurements. In 356 oxide cells both constants were a median 2% above those of a method in VASP, whose static constant erred by about 25% against measured oxides. That one was 1.6 to 1.8 times too high for five of nine films with much La or Zr, and only 0.4 to 0.6 of the four highest measured constants, those of Nb₂O₅, SrTa₂O₆, LaLuO₃ and a bismuth borate.", "electronic_dielectric_constant": 2.57, "static_dielectric_constant": 4.69, "mean_born_charges_e": {"N": -1.99, "O": -1.7, "Si": 3.15}}, "run_times": ["r²SCAN+rVV10 relaxation, perturbation theory with a field and Allen–Feldman sums in our DFT code (97 atoms): 455 s on 16 vCPUs (AMD EPYC)."]}